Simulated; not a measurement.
{"formula": "LaCuBN", "space_group": "P4/nmm", "property": "electric field gradients and quadrupole couplings", "method": {"name": "r²SCAN", "program": "dft", "known_error": "In our tests on 74 crystals, 83 quadrupole couplings of various elements lay typically 10% from the measured ones, and within 25% four times in five, though small ones can be far off."}, "caution": "Some of these results are doubtful; see the notes after them.", "values": {"sites": null}, "structure": {"origin_choice": 2, "cell": {"a": 3.727, "c": 7.839}, "sites": [["La", "2c", 0.25, 0.25, 0.3285], ["Cu", "2a", 0.75, 0.25, 0], ["B", "2c", 0.25, 0.25, 0.8353], ["N", "2c", 0.25, 0.25, 0.6528]], "relaxed_in": "r²SCAN", "starting_structure": "a calculated one from the Alexandria database"}, "ground_state": {"method": "r²SCAN", "program": "dft", "energy_above_hull_meV_per_atom": 103, "magnetic_order": "none"}, "notes_on_the_results": {"notes": ["The gradients are for atoms at rest. Vzz is the tensor's principal value of largest size, in 10²¹ V/m², and η its asymmetry. C_Q is the size of eQVzz/h, for ⁶³Cu, which has spin 3/2 and Q = −220 mb (Stone, IAEA, INDC(NDS)-0833, 2021). None is given as a value, since a gradient at Cu didn't settle.", "The gradient at Cu didn't settle, since its Vzz of about +0.22 changes by 0.20 on a coarser mesh of k-points.", "Vzz at other sites: La −1.40, B −1.74, N −1.49.", "At another element's site that isn't called unsure, a coarser mesh of k-points may change the gradient by up to a quarter, or by 0.04 × 10²¹ V/m² where it is small."]}, "run_times": {"this_property": ["r²SCAN single point with electric field gradients (8 atoms, 3,584 k-points): 17 s on 16 vCPUs (Intel Xeon).", "r²SCAN single point with electric field gradients (8 atoms, 1,690 k-points): 29 s on 4 vCPUs (Intel Xeon).", "Together these used 6.5 vCPU-minutes."]}}